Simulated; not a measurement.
{"formula": "Ni19Ge12", "space_group": "C2", "property": "surface energy and work function", "of": {"face": "(0 0 1)", "terminations": ["NiGe3, with 3 Ni at 1.23 Å beneath it as cut", "3 Ni, with Ni2Ge3 at 1.25 Å, 3 Ni at 2.50 Å, Ni2Ge3 at 3.76 Å, 3 Ni at 5.02 Å and Ni2Ge3 at 6.27 Å beneath it as cut"]}, "method": {"name": "r²SCAN on a slab", "program": "dft", "known_error": "In our r²SCAN tests, work functions were 0.2 eV too low on average and up to 0.7 (37 faces of 16 crystals), and five elements' mean surface energies within 21% of measurement; compounds' are untested."}, "notes": ["The slab has no spin, so any moment that Ni would take up at the face is left out.", "The surface stress is rough: in our test on one face of a metal, it went from 0.8 to 1.9 N/m with the mesh and the thickness.", "The cut breaks 31.3 Ni–Ge (2.34 to 2.69 Å) and 15.7 Ni–Ni (2.47 to 2.66 Å) bonds per nm², for the two new faces together.", "The slab's two sides differ, so its energy and stress are their means, and any pair of numbers is in the order of the terminations.", "The slab is bare and stoichiometric. A learned potential (PET-OMat) chose its cut and starting positions, from which r²SCAN relaxed it, with its middle held. A reconstruction may have been missed, and no other thickness was tried."], "values": {"mean_surface_energy_J_per_m2": 1.73, "work_function_eV": [4.49, 4.36], "mean_tensile_surface_stress_averaged_over_directions_N_per_m": 0.8, "outer_atoms_move_out_from_slab_middle_A": [{"Ge": {"least": -0.29, "greatest": -0.07}, "Ni": -0.12}, {"Ni": -0.2}]}, "structure": {"cell": {"a": 11.53, "b": 6.644, "c": 9.98, "beta": 90.02}, "sites": [["Ni", "2a", 0, 0, 0], ["Ni", "4c", -0.0007, 0.3291, 0.2417], ["Ni", "4c", 0.0046, 0.67, 0.626], ["Ni", "4c", 0.0126, 0.6636, 0.8773], ["Ni", "4c", 0.1591, 0.1526, 0.6257], ["Ni", "4c", 0.1602, 0.161, 0.374], ["Ni", "4c", 0.1658, 0.8267, 0.2478], ["Ni", "4c", 0.1702, 0.4976, 0.4995], ["Ni", "4c", 0.172, 0.1479, 0.8768], ["Ni", "4c", 0.1778, 0.1732, 0.1238], ["Ge", "2a", 0, 0.35, 0], ["Ge", "2b", 0, 0.3075, 0.5], ["Ge", "4c", 0.0154, 0.9795, 0.7524], ["Ge", "4c", 0.1492, 0.8449, 0.4979], ["Ge", "4c", 0.1683, 0.5241, 0.7478], ["Ge", "4c", 0.1754, 0.8233, 0.0041], ["Ge", "4c", 0.1817, 0.4791, 0.2518]], "relaxed_in": "r²SCAN", "starting_structure": "a calculated one from the Materials Project", "slab": {"atoms": 62, "thickness_A": 20.0, "surface_cell": {"a": 6.64, "b": 6.65, "gamma": 120.0}}}, "ground_state": {"method": "r²SCAN", "program": "dft", "energy_above_hull_meV_per_atom": 1, "magnetic_order": "none"}, "notes_on_the_results": {"notes": ["Another cut of this face gives 1.77 J/m², as the mean of its two sides."]}, "run_times": {"this_property": ["The learned potential PET-OMat, first guess at the structure, which DFT may not use (31 atoms): 9 s on 4 vCPUs (Intel Xeon).", "The learned potential PET-OMat, screening and relaxations of candidate slabs, 3 runs (at most 112 atoms): from 39 s (1 face) to 4.0 min (11 faces) on 16 vCPUs (AMD EPYC), summing to 5.5 min.", "r²SCAN relaxation in a fixed cell (62 atoms, 24 k-points, cell with vacuum, 6 steps): 4.2 min on 16 vCPUs (AMD EPYC).", "r²SCAN relaxation in a fixed cell (62 atoms, 24 k-points, cell with vacuum, 5 steps): 8 s on one H100 GPU.", "r²SCAN single point (62 atoms, 54 k-points, cell with vacuum): 5.7 min on 16 vCPUs (Intel Xeon).", "r²SCAN single point, 3 runs: from 8 s (62 atoms, 54 k-points, cell with vacuum) to 10 s (31 atoms, 648 k-points) on one H100 GPU, summing to 27 s.", "r²SCAN relaxation in a fixed cell, 3 runs (62 atoms, cell with vacuum): from 2.4 min (24 k-points, 4 steps) to 3.6 min (36 k-points, 5 steps) on 16 vCPUs (AMD EPYC), summing to 9.2 min.", "r²SCAN single point, 4 runs: from 1.9 min (31 atoms, 567 k-points) to 4.5 min (62 atoms, 81 k-points, cell with vacuum) on 16 vCPUs (AMD EPYC), summing to 12 min.", "Together these used 9.8 vCPU-hours and 35 s of an H100.", "These runs were for 5 cuts of its faces together."]}}